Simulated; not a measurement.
{"title": "A matched pair for the selective deposition of HfO₂: Hf(MeCp)₂Me₂, with AcOH as the inhibitor, on Cu(111) and on SiO₂", "precursor": "Hf(MeCp)₂Me₂ [dimethylbis(methylcyclopentadienyl)hafnium]", "inhibitor": "AcOH [acetic acid]", "co-reactant": "H₂O [water]", "series": ["Selective deposition: each precursor, after AcOH [acetic acid], on two surfaces. The first is bare Cu(111), and the second is amorphous SiO₂ with 4.1 OH per nm²", "Selective deposition: Hf(MeCp)₂Me₂ [dimethylbis(methylcyclopentadienyl)hafnium], after each inhibitor, on two surfaces. The first is bare Cu(111), and the second is amorphous SiO₂ with 4.1 OH per nm²"], "method": "Plane-wave PAW DFT, on periodic slabs. Learned potentials quenched any glass and proposed the poses and paths, and r²SCAN+rVV10 refined the lowest, so it gives the structures, bond lengths and charges. The other functionals' energies are single points on those structures, with hybrids only where the slab has a gap. A lower pose or path may exist, and only a few sorts of first reaction were searched. On a layer those were up to three sorts at what is left of the surface, and one attack on the inhibitor.", "known_errors": "Such calculations failed our test of whether they predict a measured selectivity. A kinetic rule, which we fixed beforehand, turned their energies into a call of growth on one surface, on the other, or with no selectivity. It was right for 22 of 50 published cases (44%), where always saying “no selectivity” is right for 25. Of the 25 selective cases it got 6 and had 3 backwards, and it called 9 of the other 25 selective. Where all the functionals agreed it was right for 19 of 38. On 24 further cases it got 11, as does that same guess. This tests the slabs, the energies and that rule together, and says nothing of any one energy's accuracy. The simpler comparisons of rates that are given here weren't tested themselves, and neither they nor the methods' agreement should be read as a forecast of whether or where a film grows. Each surface is one small, ideal patch, which is taken to stay as it is. A rate is that of the most reactive site that was found, however scarce, so a face with few such sites can seem as reactive as one with many. Steps, grain boundaries, dirt, later reactions, the precursor's decomposition in the gas and the growth of nuclei are left out, so a ratio of first steps' rates isn't a film's selectivity. This method's transition states missed our check against measurements: r²SCAN+rVV10 put 18 of 19, mostly of small molecules on silicon and metals, lower against the gas than experiments do, and was off by 0.38 eV on average (76% of their mean size, or 3.7 decades in a rate at 250 °C), and rev-vdW-DF2 by 0.30 eV (59%). A second check judged r²SCAN+rVV10's mean errors by pass marks that we fixed beforehand. Its measurements are mostly of small molecules, and its desorptions mostly of weakly bound ones, near 200 K. The 55 free-energy barriers to desorption from metals were 22% off, mostly too high, which passes, but is no better than guessing one value for all (rev-vdW-DF2 was 30% off, mostly too low, and misses). Without Au and Ag r²SCAN+rVV10's error is 32%, which would miss. The 31 on bare oxides and graphite were 18% off, which passes (rev-vdW-DF2 was 29% off, and misses). The 20 prefactors of desorption were 1.5 decades off, mostly too high, which only just passes, but is no better than guessing one value for all. The 16 free-energy barriers to a first reaction on metals were 26% off, mostly too low, which misses (rev-vdW-DF2 was 26% off, mostly too low, and misses). The 14 free-energy barriers to a layer's decomposition on metals were 51% off, mostly too high, which misses, and is no better than guessing one value for all (rev-vdW-DF2 was 50% off, and misses). The worst was four times too high, in a perfect layer that left its fragments no free site, and 3 more layers gave no value. The 10 chances that a precursor reacts at a collision were 4.2 decades off, too high in 8, which misses, and is no better than guessing one value for all (rev-vdW-DF2 was 4.0 decades off, too high in 8, and misses). About half of those references are our estimates from the dose that saturates a face, whereas the calculation is for its best site. The 12 chances that H₂ or CH₄ reacts at a collision with a metal were 1.6 decades off, too high in 12, which passes (rev-vdW-DF2 was 1.0 decades off, too high in 10, and passes). The 43 full layers' densities were 27% off, which misses. On metals the outcome was right for 42 of 43 molecules that react on heating, and 18 of 27 that leave whole, which misses. Another 5 of its slowest cases hadn't ended. No rate was checked for a precursor of Mo, Ru or Hf, on a native oxide, or for any precursor on a layer. The SiO₂ slab isn't in its lowest form. The values here count from the slab as it was prepared, unless they say otherwise.", "definitions": "Energies are electronic ones, in eV, with no zero-point term. A binding energy, a top and a reaction energy count from the surface and the molecule apart, and are negative where they lie lower. A reaction's top is its highest saddle, or what stands in for one, and its products may lie higher still. Its barrier is that top above the whole molecule's bound state, as it's given. No barrier was searched between that state and the gas or a path's start, so the desorption barrier is taken as the binding's size. A reaction's values are those of the site where its path was followed, and its product may lie lower at another. A table of the fastest reaction's rates takes each method's own fastest at each temperature. But on a layer each reaction's way in from the gas was followed too, and gives the top where it's the harder step. A layer's loss counts from the intact layer, with any co-reactant apart. It's that of one of the better-held molecules, so a weaker one may go sooner, and the last ones later. A method that has no value for it is given r²SCAN+rVV10's in the fates. Those and the uptakes are a freshly dosed layer's, before any co-reactant. A star marks what is bound to the surface, and ·H a molecule or ligand that has taken up a hydrogen.", "rates": {"about": "Rates are by transition-state theory, from each named method's energies on r²SCAN+rVV10's structures, with a value for each temperature. The spread is the range of the methods' logarithms. rev-vdW-DF2 and optB88-vdW are close kin, so their agreement shows little. Gases are ideal, with their translation, rigid rotation, symmetry number and spin. Calculated vibrations are r²SCAN+rVV10's harmonic ones, of the whole molecule and of the surface's light atoms that it engages. A small imaginary one counts as real, and any under 50 cm⁻¹ is raised to that. Estimated vibrations come from a rule of ours, which turns a gas's rigid motions into soft vibrations and is fitted to calculated ones, so their prefactors are only typical ones. On 919 calculated states, most of them outside that fit, it misses the free energy's thermal part by 12% on average (about 13-fold in a rate at 280 °C), and by far more with bulky ligands, so it's shifted to match a like calculated state where there is one. For a bulky precursor that is bonded or reacting on an insulator's layer, that shift instead comes from fits of ours to how tightly its structure is held, made on about 4,000 calculated states. With each face left out in turn, they miss those states' thermal part by 5% on average (about threefold in a rate at 250 °C). They're less sure in the most crowded states, and at a top that is no saddle. On a conductor's layer the same fits are used, and are less sure, since they were made on insulators. They're corrected there by half of their mean miss on the clean face, for that precursor or else for others. Every site is taken to cover 0.2 nm², to match the calculated one, to ignore its neighbours and to trap each molecule that strikes it while it's empty. Desorption follows from that by detailed balance. “At once” marks a constant over kT/h, about 10¹³ s⁻¹, where this theory fails and no spread is given. A reaction's rate is how fast an unreacted site is converted for good, if that were its only reaction. A product can fall back until its by-product leaves, or until a further step uses it up, which is assumed to take a second. Only the time that a site spends unreacted is counted, so a rate can exceed that step's. A layer's group that leaves as a molecule counts as lost only once it's in the gas. An H atom that splits off an arriving molecule on a metal is assumed not to return. The rate includes the wait for a molecule, so it can't exceed the collisions, and methods that all reach that limit may still differ on the barrier. Tunnelling, other conformers and a weakly bound molecule's free gliding are left out, so the spread isn't the whole error. These are single steps on an ideal face, and not rates of growth.", "celsius": [150, 250, 350], "pressures_Pa": {"precursor": 10, "inhibitor": 100, "co-reactant": 100}}, "surfaces": {"Cu(111)": {"is": "bare Cu(111)", "work_function_eV": {"r²SCAN+rVV10": 4.94}}, "SiO₂": {"is": "amorphous SiO₂ with 4.1 OH per nm²", "note": "This is one patch of 1.5 nm² of one glass, whose sites differ from each other and from other patches'. It has strained small rings, and hollows about 5 Å deep.", "slab's_band_edges_from_the_vacuum_eV": {"r²SCAN+rVV10": {"highest_filled": -8.15, "lowest_empty": -1.93}, "HSE06-D3(BJ)": {"highest_filled": -9.09, "lowest_empty": -1.75}}}}, "precursor_on_the_clean_surfaces": {"Cu(111)": {"cell": "1.48 nm², 108 atoms before the gas, 3×3 k-points and 510 eV", "whole_molecule": {"shortest_distances_Å": {"its H to the face's Cu": 2.05}, "bader_charge_of_the_bound_molecule_e": 0.04, "binding_energy_eV": {"r²SCAN+rVV10": -1.14, "rev-vdW-DF2": -0.84, "optB88-vdW": -1.02, "spread": "0.30 eV (26%)"}, "vibrations": "calculated", "desorption": {"log10_prefactor_per_second_at_250_C": 17.0, "log10_rate_constant_per_second": {"r²SCAN+rVV10": [4.0, 6.5, 8.2], "rev-vdW-DF2": [7.6, 9.4, 10.6], "optB88-vdW": [5.4, 7.7, 9.1], "spread": [3.6, 2.9, 2.4]}}}, "fastest_reaction_by_r²SCAN+rVV10_at_250_C": {"equation": "Hf(MeCp)₂Me₂ → C₁₄H₁₉Hf* + H*, by C–H scission", "doubts": ["Some of these results are doubtful; see the notes after them."], "sort": "scission of one of its C–H bonds", "lengths_at_its_top_Å": {"C–H, parting": 1.65}, "bader_charge_of_the_gas's_atoms_at_its_end_e": -0.73, "reaction_energy_eV": {"r²SCAN+rVV10": -0.95, "rev-vdW-DF2": -0.36, "optB88-vdW": -0.43, "spread": "0.59 eV (62%)"}, "vibrations": "calculated", "log10_prefactor_per_second_at_250_C": 12.7, "notes_on_the_results": {"doubts": ["By r²SCAN+rVV10 at 250 °C its H could return within a second, so its rate holds only if that H is carried off.", "Its reaction energy is that of a lower form of the product, to which no way was calculated."]}}, "other_reactions": [{"equation": "Hf(MeCp)₂Me₂ → Hf(MeCp)₂Me* + Me*", "r²SCAN+rVV10": {"reaction_energy_eV": -1.13}, "notes_on_the_results": {"doubts": ["At 250 °C its product mostly falls back."]}}, {"equation": "Hf(MeCp)₂Me₂ → Hf(MeCp)Me₂* + MeCp*", "doubts": ["Some of these results are doubtful; see the notes after them."], "r²SCAN+rVV10": {"reaction_energy_eV": -1.25}, "notes_on_the_results": {"doubts": ["Its saddle is very loose, or another motion's.", "Its reaction energy is that of a lower form of the product, to which no way was calculated."]}}]}}, "inhibitor_on_the_clean_surfaces": {"Cu(111)": {"cell": "0.88 nm², 64 atoms before the gas, 4×4 k-points and 540 eV", "whole_molecule": {"shortest_distances_Å": {"its O to the face's Cu": 2.08}, "bader_charge_of_the_bound_molecule_e": -0.03, "binding_energy_eV": {"r²SCAN+rVV10": -0.67, "rev-vdW-DF2": -0.47, "optB88-vdW": -0.52, "spread": "0.20 eV (30%)"}, "vibrations": "calculated", "desorption": {"log10_prefactor_per_second_at_250_C": 16.1, "log10_rate_constant_per_second": {"r²SCAN+rVV10": [9.0, 10.4, 11.3], "rev-vdW-DF2": [11.4, 12.3, 12.9], "optB88-vdW": [10.8, 11.8, 12.5], "spread": [2.4, 1.9, 1.6]}}}, "fastest_reaction_by_r²SCAN+rVV10_at_250_C": {"equation": "AcOH → OAc* + H*, by O–H scission", "doubts": ["Some of these results are doubtful; see the notes after them."], "sort": "scission of its O–H bond", "lengths_at_its_top_Å": {"O–H, parting": 1.51}, "bader_charge_of_the_gas's_atoms_at_its_end_e": -0.95, "reaction_energy_eV": {"r²SCAN+rVV10": -1.16, "rev-vdW-DF2": -0.72, "optB88-vdW": -0.79, "spread": "0.44 eV (38%)"}, "vibrations": "calculated", "log10_prefactor_per_second_at_250_C": 13.1, "notes_on_the_results": {"doubts": ["By r²SCAN+rVV10 at 250 °C its H could return within a second, so its rate holds only if that H is carried off."]}}, "other_reactions": [{"equation": "AcOH → C₂H₃O₂* + H*, by C–H scission", "r²SCAN+rVV10": {"reaction_energy_eV": -0.23}}]}, "SiO₂": {"cell": "1.45 nm², 101 atoms before the gas, 1×1 k-points and 540 eV", "whole_molecule": {"shortest_distances_Å": {"its O to the face's H": 1.74, "its H to the face's O": 1.82}, "bader_charge_of_the_bound_molecule_e": 0.03, "binding_energy_eV": {"r²SCAN+rVV10": -1.1, "rev-vdW-DF2": -1.05, "optB88-vdW": -1.18, "HSE06-D3(BJ)": -1.12, "ωB97M-V": -1.06, "spread": "0.13 eV (12%)"}, "vibrations": "calculated", "desorption": {"log10_prefactor_per_second_at_250_C": 17.8, "log10_rate_constant_per_second": {"r²SCAN+rVV10": [5.9, 8.2, 9.7], "rev-vdW-DF2": [6.5, 8.7, 10.1], "optB88-vdW": [4.9, 7.4, 9.0], "HSE06-D3(BJ)": [5.7, 8.0, 9.6], "ωB97M-V": [6.4, 8.6, 10.0], "spread": [1.6, 1.3, 1.1]}}}, "fastest_reaction_by_r²SCAN+rVV10_at_250_C": {"equation": "OH* + AcOH → OAc* + H₂O", "sort": "condensation of its O–H with the face's O–H group", "lengths_at_its_top_Å": {"O–H, parting": 1.17, "Si–O, parting": 1.78, "H–O, forming": 1.22, "Si–O, forming": 1.84}, "reaction_energy_with_the_by_product_in_the_gas_eV": {"r²SCAN+rVV10": 0.02, "rev-vdW-DF2": 0.08, "optB88-vdW": -0.01, "HSE06-D3(BJ)": 0.03, "ωB97M-V": -0.02, "spread": "0.10 eV"}, "the_same_with_the_product_settled_to_a_lower_form_which_the_rates_do_not_use_eV": {"r²SCAN+rVV10": -0.14, "rev-vdW-DF2": -0.14, "optB88-vdW": -0.2, "HSE06-D3(BJ)": -0.17, "ωB97M-V": -0.16, "spread": "0.06 eV (43%)"}, "desorption_barrier_of_the_by_product_eV": {"r²SCAN+rVV10": 0.55, "rev-vdW-DF2": 0.53, "optB88-vdW": 0.59, "HSE06-D3(BJ)": 0.54, "ωB97M-V": 0.48, "spread": "0.11 eV (20%)"}, "vibrations": "calculated", "log10_prefactor_per_second_at_250_C": 12.2}, "other_reactions": [{"equation": "AcOH → OAc* + H*, by O–H scission, opening one of the face's Si–O bonds", "doubts": ["Its top is the highest structure on the lowest way through all that DFT's search calculated, and may be no true saddle.", "Some of these results are doubtful; see the notes after them."], "r²SCAN+rVV10": {"reaction_energy_eV": -0.92}, "notes_on_the_results": {"doubts": ["At 250 °C its product mostly falls back.", "Its top has no imaginary vibration among the atoms that were moved, so it's very flat, or needs more of the face to move."]}}]}}, "inhibitor_layers": {"Cu(111)": {"form": "a layer of C₂H₃O₂ from AcOH, held by O–Cu bonds (AcOH → C₂H₃O₂* + ½ H₂)", "molecules_in_the_cell": 10, "molecules_per_nm2": 6.7, "height_Å": 4.5, "bonds_to_the_face": {"O–Cu": {"for_each_molecule": 2.2, "mean_Å": 2.01}}, "share_of_the_face_hidden_from_above": 0.97, "widest_opening_from_above_Å": 0.6, "widest_opening_with_one_missing_Å": 2.1, "energy_of_adding_the_first_eV": {"r²SCAN+rVV10": -0.81, "rev-vdW-DF2": -0.52, "optB88-vdW": -0.62, "spread": "0.29 eV (36%)"}, "loss_by_heat": {"equation": "C₂H₃O₂* → C₂H₃O* + O*", "doubts": ["An acid's layer on a metal may also decompose by C–H scission, which wasn't searched, and so may go far sooner than this.", "Some of these results are doubtful; see the notes after them."], "reaction_energy_eV": {"r²SCAN+rVV10": 2.23, "rev-vdW-DF2": 2.28, "optB88-vdW": 2.32, "spread": "0.09 eV (4%)"}, "vibrations": "calculated and estimated", "log10_rate_of_crossing_its_top_per_molecule_per_second": {"r²SCAN+rVV10": [-14.0, -8.8, -5.3], "rev-vdW-DF2": [-14.0, -8.8, -5.3], "optB88-vdW": [-14.5, -9.2, -5.6], "spread": [0.5, 0.4, 0.3]}, "notes_on_the_results": {"doubts": ["By r²SCAN+rVV10 at 250 °C its product mostly falls back, so its rate of crossing is an upper limit on its decomposing by this path.", "In C₂H₃O₂* → C₂H₃O* + O* nothing was followed to the gas. Its products lie where the path ended, which may be far above their lowest places. So the molecule may decompose nearly as fast as it crosses that top.", "At the top of C₂H₃O₂* → CH₃* + CO₂ one of the face's Cu atoms is pulled 3.0 Å out of it. The top's energy includes that, so it isn't the reaction's on a flat face."]}}, "loss_by_H₂O": {"equation": "C₂H₃O₂* + H₂O → AcOH + OH*", "doubts": ["Some of these results are doubtful; see the notes after them."], "reaction_energy_with_the_by_product_in_the_gas_eV": {"r²SCAN+rVV10": 0.68, "rev-vdW-DF2": 0.58, "optB88-vdW": 0.72, "spread": "0.14 eV (21%)"}, "vibrations": "calculated", "log10_rate_per_molecule_per_second": {"r²SCAN+rVV10": [-0.4, 0.9, 1.3], "rev-vdW-DF2": [-1.0, -0.6, -0.3], "optB88-vdW": [-1.1, -0.4, -0.1], "spread": [0.7, 1.5, 1.6]}, "notes_on_the_results": {"doubts": ["This is of H₂O's binding. The face has rearranged under the bound molecule, in that 2 of its Cu–O bonds parted. The binding includes that, and no barrier to it was searched for."]}}}, "SiO₂": {"form": "a layer of C₂H₃O₂ from AcOH, held by O–Si bonds, in place of some of the face's OH (AcOH + OH* → C₂H₃O₂* + H₂O)", "molecules_in_the_cell": 5, "molecules_per_nm2": 3.4, "height_Å": 2.2, "bonds_to_the_face": {"O–Si": {"for_each_molecule": 1.0, "mean_Å": 1.65}}, "hydrogen_bonds": {"the face's O–H to its O": {"for_each_molecule": 0.2, "mean_Å": 1.73}}, "share_of_the_face_hidden_from_above": 0.6, "widest_opening_from_above_Å": 4.5, "widest_opening_with_one_missing_Å": 7.0, "face's_protons_left_in_the_cell": {"O–H": 1}, "energy_of_adding_the_first_eV": {"r²SCAN+rVV10": -0.14, "rev-vdW-DF2": -0.14, "optB88-vdW": -0.2, "HSE06-D3(BJ)": -0.17, "ωB97M-V": -0.16, "spread": "0.06 eV (43%)"}, "loss_by_heat": {"equation": "C₂H₃O₂* + H* → AcOH", "doubts": ["Some of these results are doubtful; see the notes after them."], "reaction_energy_with_the_by_product_in_the_gas_eV": {"r²SCAN+rVV10": 1.58, "rev-vdW-DF2": 1.35, "optB88-vdW": 1.54, "HSE06-D3(BJ)": 1.57, "ωB97M-V": 1.6, "spread": "0.25 eV (16%)"}, "vibrations": "calculated", "log10_rate_per_molecule_per_second": {"r²SCAN+rVV10": [0.2, 3.3, 5.2], "rev-vdW-DF2": [2.6, 4.8, 6.3], "optB88-vdW": [0.8, 3.9, 5.8], "HSE06-D3(BJ)": [0.0, 2.8, 4.6], "ωB97M-V": [0.0, 3.3, 5.2], "spread": [2.6, 2.0, 1.7]}, "notes_on_the_results": {"doubts": ["The step C₂H₃O₂* + H* → AcOH uses up a cell's 1 remaining acidic H, so by itself it can take at most 1 of its 5 molecules, and only thins the layer.", "The layer is crowded, in that its weakest molecule gains 0.3 eV less than a lone one in r²SCAN+rVV10. Any one molecule's loss can relieve that, so a fast loss may only thin the layer."]}}, "loss_by_H₂O": {"equation": "C₂H₃O₂* + H₂O → AcOH + OH*", "doubts": ["Some of these results are doubtful; see the notes after them."], "reaction_energy_with_the_by_product_in_the_gas_eV": {"r²SCAN+rVV10": 0.1, "rev-vdW-DF2": 0.1, "optB88-vdW": 0.23, "HSE06-D3(BJ)": 0.15, "ωB97M-V": 0.18, "spread": "0.13 eV (130%)"}, "vibrations": "calculated", "log10_rate_per_molecule_per_second": {"r²SCAN+rVV10": [2.2, 2.0, 1.9], "rev-vdW-DF2": [1.5, 1.4, 1.3], "optB88-vdW": [1.3, 1.3, 1.2], "HSE06-D3(BJ)": [0.7, 0.7, 0.8], "ωB97M-V": [-0.1, 0.1, 0.3], "spread": [2.3, 1.9, 1.6]}, "notes_on_the_results": {"doubts": ["One of its bonds parts where no saddle was located, so its saddle is that of another stage.", "The layer is crowded, in that its weakest molecule gains 0.3 eV less than a lone one in r²SCAN+rVV10. Any one molecule's loss can relieve that, so a fast loss may only thin the layer."]}}}}, "precursor_on_a_full_layer": {"Cu(111)": {"cell": "1.48 nm², with 178 atoms in the slab and its layer, 2×2 k-points and a cutoff of 540 eV", "not_searched": ["The clean face's reaction Hf(MeCp)₂Me₂ → Hf(MeCp)Me₂* + MeCp* wasn't searched here.", "The products of scission of one of its C–H bonds didn't keep their bonds as DFT relaxed them."], "whole_molecule": {"shortest_distances_Å": {"its C to an inhibitor's H": 2.69}, "height_of_its_Hf_above_the_undisturbed_layer's_highest_heavy_atom_Å": 4.6, "bader_charge_of_the_bound_molecule_e": 0.01, "binding_energy_eV": {"r²SCAN+rVV10": -0.47, "rev-vdW-DF2": -0.4, "optB88-vdW": -0.62, "spread": "0.22 eV (47%)"}, "vibrations": "estimated", "desorption": {"log10_rate_constant_per_second": {"r²SCAN+rVV10": ["at once", "at once", "at once"], "rev-vdW-DF2": ["at once", "at once", "at once"], "optB88-vdW": [12.3, "at once", "at once"]}}}, "fastest_reaction_by_r²SCAN+rVV10_at_250_C": {"equation": "[C₂H₃O₂]* + Hf(MeCp)₂Me₂ → Me* + [C₂H₃O₂]Hf(MeCp)₂Me*, where the inhibitor's group is in square brackets", "doubts": ["Some of these results are doubtful; see the notes after them."], "sort": "an attack at the O that anchors the inhibitor, with a ligand going to the face's Cu", "lengths_at_its_top_Å": {"Hf–C, parting": 2.7, "Hf–O, forming": 2.19}, "reaction_energy_eV": {"r²SCAN+rVV10": 0.65, "rev-vdW-DF2": 0.47, "optB88-vdW": 0.11, "spread": "0.54 eV (83%)"}, "vibrations": "estimated", "log10_prefactor_per_second_at_250_C": 12.1, "notes_on_the_results": {"doubts": ["By r²SCAN+rVV10 at 250 °C its product mostly falls back, so its rate rests on the assumed further step, and would be higher if that is quicker.", "Its saddle wasn't followed down to the reactants and the products.", "Its product is a neutral HfC₁₅H₂₀O₂ with no bond to the face or the layer, which could desorb. That wasn't calculated, so its rate isn't that of anything's staying, and leaves out any escape before that product falls back.", "The search drew one of the face's own Cu atoms 2.8 Å up, and the energies include that. No barrier to that was calculated.", "The search drew one of the face's own Cu atoms 2.4 Å up in the products, and the energies include that. No barrier to that was calculated."]}}, "other_reactions": [{"equation": "Hf(MeCp)₂Me₂ → Hf(MeCp)₂Me* + Me*", "doubts": ["Its way in between the inhibitors wasn't followed all the way from the gas, and may have a higher point.", "Some of these results are doubtful; see the notes after them."], "r²SCAN+rVV10": {"reaction_energy_eV": 1.31}, "notes_on_the_results": {"doubts": ["Its saddle wasn't followed down to the reactants and the products.", "Its product has a HfC₁₃H₁₇ with no bond to the face or the layer. Whether that would stay wasn't calculated.", "The search moved inhibitors by up to 2.6 Å across the face, and the energies include that. No barrier to those moves was calculated, so the layer may block more than this shows."]}}]}, "SiO₂": {"note": "These take the layer as given, though r²SCAN+rVV10 doesn't show it to stay at 150 or 250 or 350 °C.", "cell": "1.45 nm², with 126 atoms in the slab and its layer, 1×1 k-points and a cutoff of 540 eV", "not_searched": ["The clean face's reaction O–H* + Hf(MeCp)₂Me₂ → O–Hf(MeCp)Me₂* + MeCpH wasn't searched here."], "whole_molecule": {"shortest_distances_Å": {"its H to an inhibitor's O": 2.32}, "height_of_its_Hf_above_the_undisturbed_layer's_highest_heavy_atom_Å": 1.3, "bader_charge_of_the_bound_molecule_e": 0.02, "binding_energy_eV": {"r²SCAN+rVV10": -0.88, "rev-vdW-DF2": -0.79, "optB88-vdW": -1.13, "HSE06-D3(BJ)": -0.95, "ωB97M-V": -0.98, "spread": "0.34 eV (39%)"}, "vibrations": "estimated", "desorption": {"log10_prefactor_per_second_at_250_C": 18.4, "log10_rate_constant_per_second": {"r²SCAN+rVV10": [9.3, 11.0, 12.2], "rev-vdW-DF2": [10.2, 11.8, 12.8], "optB88-vdW": [6.2, 8.5, 10.1], "HSE06-D3(BJ)": [8.4, 10.3, 11.6], "ωB97M-V": [8.0, 10.0, 11.3], "spread": [4.0, 3.3, 2.7]}}}, "fastest_reaction_by_r²SCAN+rVV10_at_250_C": {"equation": "O–H* + Hf(MeCp)₂Me₂ → O–Hf(MeCp)₂Me* + CH₄", "sort": "exchange of its Me with the face's O–H", "lengths_at_its_top_Å": {"O–H, parting": 1.22, "Hf–C, parting": 2.44, "H–C, forming": 1.42, "Hf–O, forming": 3.9}, "reaction_energy_with_the_by_product_in_the_gas_eV": {"r²SCAN+rVV10": -1.07, "rev-vdW-DF2": -0.87, "optB88-vdW": -1.28, "HSE06-D3(BJ)": -0.93, "ωB97M-V": -1.21, "spread": "0.41 eV (38%)"}, "vibrations": "calculated and estimated", "log10_prefactor_per_second_at_250_C": 12.3}, "other_reactions": [{"equation": "[C₂H₃O₂]* + Hf(MeCp)₂Me₂ → Me* + [C₂H₃O₂]Hf(MeCp)₂Me, where the inhibitor's group is in square brackets", "doubts": ["Some of these results are doubtful; see the notes after them."], "r²SCAN+rVV10": {"reaction_energy_with_the_by_product_in_the_gas_eV": -0.88}, "notes_on_the_results": {"doubts": ["Its saddle wasn't followed down to the reactants and the products.", "Its saddle is so flat that the precursor's and the reacting atoms' vibrations show no unstable mode, so it may be only a shoulder.", "The surface without what leaves was built afresh from the undisturbed layer, which gave a lower form than the search's own. No path to that form was searched."]}}]}}, "precursor_on_a_layer_with_one_molecule_missing": {"Cu(111)": {"cell": "1.48 nm², with 171 atoms in the slab and its layer, 2×2 k-points and a cutoff of 540 eV", "not_searched": ["The clean face's reaction Hf(MeCp)₂Me₂ → Hf(MeCp)Me₂* + MeCp* wasn't searched here."], "whole_molecule": {"shortest_distances_Å": {"its H to an inhibitor's C": 2.47}, "height_of_its_Hf_above_the_undisturbed_layer's_highest_heavy_atom_Å": 3.5, "bader_charge_of_the_bound_molecule_e": 0.01, "binding_energy_eV": {"r²SCAN+rVV10": -0.75, "rev-vdW-DF2": -0.58, "optB88-vdW": -0.88, "spread": "0.30 eV (40%)"}, "vibrations": "estimated", "desorption": {"log10_prefactor_per_second_at_250_C": 18.4, "log10_rate_constant_per_second": {"r²SCAN+rVV10": [10.8, 12.3, "at once"], "rev-vdW-DF2": [12.8, "at once", "at once"], "optB88-vdW": [9.2, 11.0, 12.2], "spread": [3.6, null, null]}}}, "other_reactions": [{"equation": "Hf(MeCp)₂Me₂ → Hf(MeCp)₂Me* + Me*", "doubts": ["Some of these results are doubtful; see the notes after them."], "r²SCAN+rVV10": {"reaction_energy_eV": 0.45}, "notes_on_the_results": {"doubts": ["At 250 °C its product mostly falls back.", "The search moved inhibitors by up to 2.1 Å across the face, and the energies include that. No barrier to those moves was calculated, so the layer may block more than this shows."]}}, {"equation": "Hf(MeCp)₂Me₂ → C₁₄H₁₉Hf* + H*, by C–H scission", "doubts": ["Some of these results are doubtful; see the notes after them."], "r²SCAN+rVV10": {"reaction_energy_eV": 0.81}, "notes_on_the_results": {"doubts": ["Its product has a HfC₁₄H₁₉ with no bond to the face or the layer. Whether that would stay wasn't calculated.", "The search moved inhibitors by up to 1.8 Å across the face, and the energies include that. No barrier to those moves was calculated, so the layer may block more than this shows.", "The single point of the reaction's top lies 0.15 eV below the run that made its structure, so the two are probably in different electronic states."]}}]}, "SiO₂": {"note": "These take the layer as given, though r²SCAN+rVV10 doesn't show it to stay at 150 or 250 or 350 °C.", "cell": "1.45 nm², with 121 atoms in the slab and its layer, 1×1 k-points and a cutoff of 540 eV", "not_searched": ["The clean face's reaction O–H* + Hf(MeCp)₂Me₂ → O–Hf(MeCp)Me₂* + MeCpH wasn't searched here."], "whole_molecule": {"shortest_distances_Å": {"its H to an inhibitor's O": 2.35}, "height_of_its_Hf_above_the_undisturbed_layer's_highest_heavy_atom_Å": 1.3, "bader_charge_of_the_bound_molecule_e": 0.02, "binding_energy_eV": {"r²SCAN+rVV10": -0.8, "rev-vdW-DF2": -0.71, "optB88-vdW": -1.03, "HSE06-D3(BJ)": -0.85, "ωB97M-V": -0.9, "spread": "0.32 eV (40%)"}, "vibrations": "estimated", "desorption": {"log10_prefactor_per_second_at_250_C": 18.4, "log10_rate_constant_per_second": {"r²SCAN+rVV10": [10.2, 11.8, 12.8], "rev-vdW-DF2": [11.2, 12.6, "at once"], "optB88-vdW": [7.5, 9.6, 11.0], "HSE06-D3(BJ)": [9.5, 11.3, 12.4], "ωB97M-V": [9.0, 10.8, 12.0], "spread": [3.7, 3.0, null]}}}}}, "comparison": {"about": "These are calculated steps on ideal slabs, and no forecast of whether or where a film grows, even where the methods agree. A rule that we built on such steps called 22 of 50 published cases of selective deposition rightly (44%), where always saying “no selectivity” gets 25. What follows comes from the same states as the rates above. The precursor's uptake is how often an empty site gains it for at least a second. Where the bound molecule stays that long, every collision is assumed to count, less any that a calculated saddle before that state turns back. Otherwise it's the collisions times the chance of its likeliest reaction that leaves its central atom there. It has a range where a product can fall back or carry that atom off, or where the whole molecule, if it ignored its neighbours, would fill most sites but leaves within a second, as the further step that uses that state up takes a second or no time. Where r²SCAN+rVV10 has a by-product leave within that second, its calculated exit is the further step, and gives no range. By our own criterion the inhibitor stays where a lone molecule takes the layer's form within 100 s at 100 Pa, and then can't return to the gas within a second. A form that loses an H to a metal, or an acidic one to a bare metallic nitride's N or a metal's adsorbed O (whose hop to the metal is assumed), stays instead unless it's over 0.2 eV uphill in free energy, with that H adsorbed or gone as H₂ at 0.1 Pa, and always where we lack the H's energy. The layer is then taken to be complete, unless heat removes one of its molecules, or takes one over the top of a scission on a metal (other than a β hydrogen's), within a second, which may only thin it, and the precursor then has no rate. Nor has it where a form that wouldn't last crosses such a top, or loses one of two fragments other than H, sooner than it returns to the gas. Otherwise, where no form stays the surface is taken to be clean, though a few molecules may still break there, and where only another form does, whose layer wasn't calculated, the precursor has no rate. A layer is full by our own cut-off on what a further molecule gains, and a missing molecule's site is as it was before the inhibitor came. Further bonds, cross-links and reactions of a molecule's leftover ligands are left out, and only a few sorts of loss were searched. A form that has given off a by-product is assumed not to return, though on a hydroxylated oxide it might, by taking a neighbouring OH's proton.", "the_inhibitor's_fate": {"Cu(111)": {"note": "These leave out a possible way of decomposing, which wasn't searched.", "r²SCAN+rVV10": ["stays", "stays", "stays"], "rev-vdW-DF2": ["stays", "stays", "stays but may not fill its layer"], "optB88-vdW": ["stays", "stays", "stays"]}, "SiO₂": {"r²SCAN+rVV10": ["is thinned by heat", "is thinned by heat", "is thinned by heat"], "rev-vdW-DF2": ["is thinned by heat", "is thinned by heat", "is thinned by heat"], "optB88-vdW": ["is thinned by heat", "is thinned by heat", "is thinned by heat"], "HSE06-D3(BJ)": ["stays", "is thinned by heat", "is thinned by heat"], "ωB97M-V": ["is thinned by heat", "is thinned by heat", "is thinned by heat"]}}, "log10_of_the_precursor's_uptake_on_Cu(111)_over_that_on_SiO₂": {"without the inhibitor": {"r²SCAN+rVV10": ["-3.9 to 0.7", "-2.9 to -0.4", "-2.1 to -0.4"], "rev-vdW-DF2": ["-8.3 to -5.1", "-6.4 to -4.2", "-5.0 to -3.5"], "optB88-vdW": ["-9.1 to -5.6", "-8.1 to -5.7", "-7.1 to -5.3"], "spread": [6.3, 5.3, 5.0]}}, "at_250_C": {"the inhibitor": "By r²SCAN+rVV10, on Cu(111) the inhibitor stays, and on SiO₂ it is thinned by heat. On Cu(111) the layer's form lasts only if the H that it loses is carried off. On Cu(111) H₂O removes a better-held molecule of the layer in about 10^-1 s (C₂H₃O₂* + H₂O → AcOH + OH*, +0.7 eV). What that leaves can differ from the calculated gap. On Cu(111) the layer may decompose far sooner than calculated, by a scission that wasn't searched. On SiO₂ heat removes a better-held molecule of the layer in about 10^-3 s (C₂H₃O₂* + H* → AcOH, +1.6 eV), but that uses up the acidic H, and so only thins it. What that leaves can differ from the calculated gap. On SiO₂ H₂O removes a better-held molecule of the layer in very roughly 10^-2 s (C₂H₃O₂* + H₂O → AcOH + OH*, +0.1 eV). What that leaves can differ from the calculated gap.", "without the inhibitor": "By r²SCAN+rVV10, on Cu(111) the precursor is taken up by reacting (Hf(MeCp)₂Me₂ → C₁₄H₁₉Hf* + H*, by C–H scission), at about 10^0 s⁻¹, or at about 10^2 s⁻¹ if the product of another path (Hf(MeCp)₂Me₂ → Hf(MeCp)₂Me* + Me*), which can fall back, is used up at once. On Cu(111) that holds only if the H that it loses doesn't return. On SiO₂ the precursor is taken up by reacting (O–H* + Hf(MeCp)₂Me₂ → O–Hf(MeCp)₂Me* + CH₄), at about 10^2 s⁻¹. Its calculated uptake is left undecided between the two by r²SCAN+rVV10, but at least tenfold faster on SiO₂ by rev-vdW-DF2 and optB88-vdW."}}}